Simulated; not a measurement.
{"formula": "BiNbO4", "space_group": "I4_1/a", "property": "electronic permittivity and Born charges", "method": {"name": "HSE06 perturbation theory, with the ions held, on the structure from r²SCAN", "program": "dft", "known_error": "In our tests of HSE06 on 19 crystals without moments, the electronic permittivity was typically 2% from the measured one, and at worst 35% too low."}, "notes": ["The indices and the reflectance, at normal incidence, hold well below the gap and above the vibrations, and the polarisability is by Clausius and Mossotti's relation. A single permittivity is a mean over directions, and the single index and the reflectance follow from the mean electronic permittivity. The principal indices are listed lowest first, and the birefringence is their spread.", "Tensors have x along a and y in the plane of a and b, and a Born tensor is that of the atom at its site's listed position, with a row for each direction of the field.", "The structure's stability wasn't tested in HSE06.", "The values leave out spin–orbit coupling.", "The remaining notes are on the crystal's structure and ground state.", "With spin–orbit coupling a gap in r²SCAN is usually too narrow, so it needn't be nearer the real one than the gap without."], "caution": "The crystal's structure or ground state is in some doubt; see the notes after the results.", "structure": {"origin_choice": 2, "cell": {"a": 5.322, "c": 11.342}, "sites": [["Bi", "4a", 0, 0.25, 0.125], ["Nb", "4b", 0, 0.25, 0.625], ["O", "16f", 0.1703, 0.0058, 0.7129]], "relaxed_in": "r²SCAN", "starting_structure": "a calculated one from the Open Quantum Materials Database"}, "values": {"electronic_permittivity": 5.47, "refractive_index": 2.34, "principal_refractive_indices": [2.267, 2.375, 2.375], "birefringence": 0.109, "reflectance_below_the_gap": 0.161, "electronic_polarisability_Å3_per_formula_unit": 11.5, "electronic_permittivity_tensor": [[5.64, 0, 0], [0, 5.64, 0], [0, 0, 5.14]], "born_charges_e": [{"site": "Bi", "mean": 5.57, "tensor": [[5.57, -0.24, 0], [0.24, 5.57, 0], [0, 0, 5.56]]}, {"site": "Nb", "mean": 5.88, "tensor": [[6.26, 0.26, 0], [-0.26, 6.26, 0], [0, 0, 5.14]]}, {"site": "O", "mean": -2.86, "tensor": [[-2.66, 1.26, -0.19], [1.27, -3.26, 1.16], [-0.17, 1.04, -2.68]]}]}, "ground_state": {"method": "r²SCAN", "program": "dft", "energy_above_hull_meV_per_atom": 25, "magnetic_order": "none"}, "notes_on_the_results": {"notes": ["The remaining notes are on the crystal's structure and ground state.", "The crystal lies 25 meV per atom above another structure of this formula, a measured one (COD 1532718) in space group Pnna.", "Without spin–orbit coupling, a wide gap in r²SCAN of an oxide of Bi is typically within about 10% of the measured edge of absorption."]}, "run_times": {"this_property": ["HSE06 single point (12 atoms, 16 k-points): 10 s on 16 vCPUs (AMD EPYC).", "HSE06 DFPT permittivity and Born charges with their ground state (12 atoms, 16 k-points, further k-points of its own for the field's response): 25 s on 16 vCPUs (AMD EPYC).", "Together these used 9.3 vCPU-minutes."]}}